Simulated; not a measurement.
{"formula": "Ca3SbAs", "space_group": "Pmmn", "property": "shifts of the vibrations at Γ with pressure", "method": {"name": "harmonic modes at Γ, from force constants by displacements in r²SCAN+rVV10, in cells with 2% less and more volume, with the shape and atoms relaxed", "program": "The DFT code, with our own scripts for the modes and their slopes", "known_error": "In our tests on 14 insulators without moments, half of 62 measured slopes, all under 10 cm⁻¹ per GPa, were met within 0.4, and nine in ten within 1.1."}, "notes": ["A Grüneisen parameter is −d ln ν/d ln V, and a slope is that times the frequency over the bulk modulus, both at zero pressure and 0 K.", "A line whose frequency is imaginary or zero is given no shift.", "Under 50 cm⁻¹ neither a Grüneisen parameter nor a slope counts as a value, since a small error in the forces can change them much.", "In our tests, two codes' Grüneisen parameters differed by up to 0.15 for lines above 170 cm⁻¹, and mostly by up to 0.4 for those from 90 to 150, and none under 90 was compared. For a line near 90 cm⁻¹ that pressure softens fast, they were −5.9 and −4.4.", "Polar modes are taken at their transverse frequencies.", "A negative frequency is an imaginary one.", "The values leave out spin–orbit coupling.", "The remaining notes are on the crystal's structure and ground state.", "Without spin–orbit coupling, a narrow gap in r²SCAN+rVV10 of a compound of Sb, Te, Hg or Tl can be too wide as well as too narrow."], "caution": "Some of these results are doubtful; see the notes after them.", "values": {"highest_mode_slope_cm-1_per_GPa": 6.1, "highest_mode_gruneisen_parameter": 0.99, "least_gruneisen_parameter_of_modes_from_50_cm-1": 0.5, "modes": [{"frequency_cm-1": -16, "symmetry": "B2u", "allowed_in": "infrared", "gruneisen_parameter": null, "slope_cm-1_per_GPa": null, "kinetic_energy_and_motion": "Ca 79%, Sb 21%"}, {"frequency_cm-1": 45, "symmetry": "B3g", "allowed_in": "Raman", "gruneisen_parameter": null, "slope_cm-1_per_GPa": null, "kinetic_energy_and_motion": "Ca 53%, Sb 43%"}, {"frequency_cm-1": 78, "symmetry": "Ag", "allowed_in": "Raman", "gruneisen_parameter": 0.5, "slope_cm-1_per_GPa": 1.0, "kinetic_energy_and_motion": "Sb 76%"}, {"frequency_cm-1": 81, "symmetry": "B3g", "allowed_in": "Raman", "gruneisen_parameter": 0.6, "slope_cm-1_per_GPa": 1.2, "kinetic_energy_and_motion": "Ca 61%, Sb 36%"}, {"frequency_cm-1": 90, "symmetry": "B2g", "allowed_in": "Raman", "gruneisen_parameter": 0.8, "slope_cm-1_per_GPa": 1.7, "kinetic_energy_and_motion": "Sb 72%, Ca 19%"}, {"frequency_cm-1": 92, "symmetry": "B3u", "allowed_in": "infrared", "gruneisen_parameter": 1.8, "slope_cm-1_per_GPa": 3.9, "kinetic_energy_and_motion": "As 40%, Sb 38%, Ca 21%"}, {"frequency_cm-1": 102, "symmetry": "B2u", "allowed_in": "infrared", "gruneisen_parameter": 0.9, "slope_cm-1_per_GPa": 2.0, "kinetic_energy_and_motion": "Sb 39%, As 31%, Ca 30%"}, {"frequency_cm-1": 104, "symmetry": "B2g", "allowed_in": "Raman", "gruneisen_parameter": 0.9, "slope_cm-1_per_GPa": 2.2, "kinetic_energy_and_motion": "As 63%, Ca 27%"}, {"frequency_cm-1": 113, "symmetry": "B1u", "allowed_in": "infrared", "gruneisen_parameter": 1.2, "slope_cm-1_per_GPa": 3.3, "kinetic_energy_and_motion": "Sb 55%, Ca 31%; stretches Ca–Sb"}, {"frequency_cm-1": 124, "symmetry": "B3g", "allowed_in": "Raman", "gruneisen_parameter": 1.3, "slope_cm-1_per_GPa": 3.7, "kinetic_energy_and_motion": "Ca 51%, As 28%, Sb 21%; stretches Ca–Sb"}, {"frequency_cm-1": 125, "symmetry": "B2u", "allowed_in": "infrared", "gruneisen_parameter": 1.7, "slope_cm-1_per_GPa": 5.0, "kinetic_energy_and_motion": "Ca 97%; stretches Ca–Sb and Ca–As"}, {"frequency_cm-1": 136, "symmetry": "Au", "allowed_in": "neither Raman nor infrared", "gruneisen_parameter": 2.1, "slope_cm-1_per_GPa": 6.7, "kinetic_energy_and_motion": "Ca 100%; stretches Ca–As and Ca–Sb"}, {"frequency_cm-1": 142, "symmetry": "Ag", "allowed_in": "Raman", "gruneisen_parameter": 0.9, "slope_cm-1_per_GPa": 3.1, "kinetic_energy_and_motion": "As 77%"}, {"frequency_cm-1": 157, "symmetry": "B1g", "allowed_in": "Raman", "gruneisen_parameter": 1.6, "slope_cm-1_per_GPa": 5.9, "kinetic_energy_and_motion": "Ca 100%; stretches Ca–As and Ca–Sb"}, {"frequency_cm-1": 160, "symmetry": "B3g", "allowed_in": "Raman", "gruneisen_parameter": 0.9, "slope_cm-1_per_GPa": 3.4, "kinetic_energy_and_motion": "Ca 62%, As 37%; stretches Ca–As"}, {"frequency_cm-1": 179, "symmetry": "B2g", "allowed_in": "Raman", "gruneisen_parameter": 1.67, "slope_cm-1_per_GPa": 7.0, "kinetic_energy_and_motion": "Ca 72%, As 27%; stretches Ca–As"}, {"frequency_cm-1": 182, "symmetry": "B3u", "allowed_in": "infrared", "gruneisen_parameter": 1.74, "slope_cm-1_per_GPa": 7.5, "kinetic_energy_and_motion": "Ca 62%, As 36%; stretches Ca–As"}, {"frequency_cm-1": 182, "symmetry": "B3g", "allowed_in": "Raman", "gruneisen_parameter": 1.44, "slope_cm-1_per_GPa": 6.2, "kinetic_energy_and_motion": "Ca 72%, As 28%; stretches Ca–As"}, {"frequency_cm-1": 184, "symmetry": "B1u", "allowed_in": "infrared", "gruneisen_parameter": 1.42, "slope_cm-1_per_GPa": 6.2, "kinetic_energy_and_motion": "As 59%, Ca 41%; stretches Ca–As"}, {"frequency_cm-1": 185, "symmetry": "B2u", "allowed_in": "infrared", "gruneisen_parameter": 1.5, "slope_cm-1_per_GPa": 6.6, "kinetic_energy_and_motion": "Ca 56%, As 44%; stretches Ca–As"}, {"frequency_cm-1": 196, "symmetry": "Ag", "allowed_in": "Raman", "gruneisen_parameter": 1.22, "slope_cm-1_per_GPa": 5.6, "kinetic_energy_and_motion": "Ca 99%; stretches Ca–As"}, {"frequency_cm-1": 204, "symmetry": "Ag", "allowed_in": "Raman", "gruneisen_parameter": 1.47, "slope_cm-1_per_GPa": 7.1, "kinetic_energy_and_motion": "Ca 89%; stretches Ca–Sb"}, {"frequency_cm-1": 206, "symmetry": "B3u", "allowed_in": "infrared", "gruneisen_parameter": 1.33, "slope_cm-1_per_GPa": 6.4, "kinetic_energy_and_motion": "Ca 78%, Sb 22%; stretches Ca–Sb"}, {"frequency_cm-1": 207, "symmetry": "B2g", "allowed_in": "Raman", "gruneisen_parameter": 1.53, "slope_cm-1_per_GPa": 7.5, "kinetic_energy_and_motion": "Ca 82%, Sb 16%; stretches Ca–Sb"}, {"frequency_cm-1": 224, "symmetry": "B1u", "allowed_in": "infrared", "gruneisen_parameter": 1.47, "slope_cm-1_per_GPa": 7.8, "kinetic_energy_and_motion": "Ca 92%; stretches Ca–As and Ca–Sb"}, {"frequency_cm-1": 247, "symmetry": "Ag", "allowed_in": "Raman", "gruneisen_parameter": 1.38, "slope_cm-1_per_GPa": 8.0, "kinetic_energy_and_motion": "Ca 91%; stretches Ca–As"}, {"frequency_cm-1": 261, "symmetry": "B1u", "allowed_in": "infrared", "gruneisen_parameter": 0.99, "slope_cm-1_per_GPa": 6.1, "kinetic_energy_and_motion": "Ca 98%; stretches Ca–As"}], "bulk_modulus_GPa": 42, "percent_change_of_axes_for_1_percent_of_volume": {"a": 0.22, "b": 0.42, "c": 0.36}}, "structure": {"origin_choice": 2, "cell": {"a": 4.525, "b": 7.194, "c": 9.097}, "sites": [["Ca", "2a", 0.25, 0.25, 0.0707], ["Ca", "4e", 0.25, 0.0124, 0.6632], ["Sb", "2b", 0.25, 0.75, 0.1505], ["As", "2a", 0.25, 0.25, 0.3941]], "relaxed_in": "r²SCAN+rVV10", "starting_structure": "a calculated one from the Alexandria database"}, "ground_state": {"method": "r²SCAN+rVV10", "program": "dft", "energy_above_hull_meV_per_atom": 6, "magnetic_order": "none"}, "notes_on_the_results": {"notes": ["The lowest frequency is too near zero to tell whether the crystal would distort, since for such a vibration a real one under 22 cm⁻¹ can't be told from an imaginary one.", "Its harmonic spectrum, by frozen waves, has a mode of 16i cm⁻¹ at Γ, so the crystal may distort at 0 K, and all of this is for the undistorted structure."]}, "run_times": {"this_property": ["r²SCAN+rVV10 relaxation in a fixed cell, 6 runs (10 atoms, 120 k-points): from 11 s (1 step) to 21 s (4 steps) on 16 vCPUs (AMD EPYC), summing to 98 s.", "r²SCAN+rVV10 finite-difference Γ-point phonons with their ground state, 4 runs (10 atoms): from 91 s to 1.9 min (both of those: 320 k-points) on 16 vCPUs, summing to 7.1 min.", "Together these used 2.3 vCPU-hours."]}}